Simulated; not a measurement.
{"material": "amorphous Hf₀.₇Sn₀.₃O₂ on 4H-SiC", "family": "amorphous insulators on GaN and silicon carbide", "design": {"channel": "4H-SiC", "host": "Hf", "guest": "Sn", "share": 0.3, "nitrogen": 0}, "what": "band alignment of amorphous Hf₀.₇Sn₀.₃O₂ on 4H-SiC(0001)", "method": "The line-up is the mean of 10 stacks in r²SCAN, and the insulator's edges are the median of 6 vibrating cells in dielectric-dependent PBE0. All were quenched with the learned potential PET-MAD. The channel's edges are HSE06's, with spin–orbit coupling. The code is our DFT code, but for the channel's lattice and spin–orbit shift and the permittivity, which are VASP's. The interfaces are abrupt, with no interlayer. A stack has a gap if r²SCAN gives it over 0.3 eV at its one k-point. The others are averaged in, and the barriers are unsound if they are the majority. The optical permittivity is from r²SCAN in VASP.", "check_against_measurements": {"summary": "Barriers for holes were compared with 18 photoemission values from three groups, mostly of simple oxides on GaN. A change of insulator within one group's values was 0.63 eV off, against 1.03 eV for predicting no change, but among the metal oxides alone it was hardly better than predicting no change. Barriers for electrons failed the same check (1.6 eV off, no better than no change), and oxynitrides, the interface's own dipole and the other properties are unchecked.", "properties": {"barrier for holes": {"bar": "missed, with an error in a change of 0.63 eV, where 0.5 was allowed and predicting no change gives 1.03", "least_change_taken_as_resolved": "0.65 eV"}}, "failed": {"barrier for electrons": "an error in a change of 1.63 eV, against a bar of 0.50 and 1.60 for predicting no change"}}, "known_limit": "Against 12 measured cases on GaN and SiC, ten of this method's conduction edges were within about 0.8 eV, as often high as low. MgO's was about 3 eV too low, and that of an oxide of Al and Ti 1.5 eV too high. So a change in the barrier for electrons between insulators was no better than predicting none.", "caveats": ["By our own rule, a cell is partly crystallised if its cations' strongest Bragg peak is over half a perfect crystal's. Glassy ones have 0.15 to 0.4 of it, and some lie between.", "The hybrid's gaps of these glasses can miss those of real films by about 2 eV either way. Silica's is 9.9 eV against a measured 8.9 (Afanas'ev and Stesmans, 2000), and MgO's barriers on GaN are 2.3 eV for holes and 0.1 for electrons, against a measured 1.2 and 2.8 (Supardan and colleagues, 2019)."], "against_photoemission": "This very pair wasn't compared. In the check's HfO₂ on 4H-SiC, the insulator's conduction edge over the channel's valence edge is 0.23 eV above one group's measured value, and the barrier for holes is 0.57 eV above one group's measured value. This design may miss by another amount.", "percent_of_stacks_with_a_gap": 80.0, "channel_gap_ev": 3.137, "values": {"electron_barrier_ev": -0.124, "hole_barrier_ev": 1.957, "insulator_gap_ev": 4.969, "density_g_cm3": 7.95, "optical_permittivity": 3.957}, "standard_errors_of_sampling": {"electron_barrier_ev": 0.142, "hole_barrier_ev": 0.111, "insulator_gap_ev": 0.151, "density_g_cm3": 0.101, "optical_permittivity": 0.04}, "partly_crystallised_but_counted_with_the_rest": {"stacks": "0 of 10", "cells_of_the_glass": "1 of 6"}, "definitions": "The barrier for holes is the channel's valence edge less the insulator's, and that for electrons is the insulator's conduction edge less the channel's. By our own rule, the glass's valence edge passes over one filled level for every 20 anions, which in oxides usually puts it 0.2 to 0.7 eV under the highest, and with nitrogen can put it further. Its conduction edge passes over up to as many empty levels that are spread over fewer than ten atoms.", "run_times": ["r²SCAN and HSE06 on the channel's crystal in our DFT code (8 atoms): 8 s on 16 vCPUs (Intel Xeon).", "melt, quench and vibrations of the glass with PET-MAD, 6 runs (102 atoms): 1,607 to 2,035 s each on 4 vCPUs (AMD EPYC).", "r²SCAN relaxation of the glass in our DFT code, 6 runs (102 atoms): 215 to 489 s each on 16 vCPUs (AMD EPYC, Intel Xeon).", "levels of the glass in our DFT code, once with HSE06 and twice with dielectric-dependent PBE0, 6 runs (102 atoms): 404 to 1,233 s each on 16 vCPUs (AMD EPYC, Intel Xeon).", "melt and quench of the insulator on the channel with PET-MAD, 10 runs (279 atoms): 1,294 to 2,071 s each on 16 vCPUs (AMD EPYC).", "r²SCAN relaxation of the stack in our DFT code, 10 runs (375 atoms): 292 to 770 s each on 16 vCPUs (AMD EPYC, Intel Xeon)."]}